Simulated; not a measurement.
{"formula": "PbS", "space_group": "Fm-3m", "property": "the optical frequencies, with the atoms that move in each", "method": {"name": "lattice dynamics at Γ, starting from the crystal as relaxed in vdW-DF-cx", "program": "VASP 6.6.1", "run_in": "vdW-DF-cx", "as_run": ["VASP calculated the vibrations at Γ from displacements in vdW-DF-cx, for the relaxed crystal."], "in_general": "The harmonic frequencies at the zone centre of the primitive cell are calculated in the ground state's own method and magnetic order, for a metal or an insulator. They leave out the longitudinal shift, anharmonicity and the rest of the zone, so they can't show that a crystal is stable. Against 15 or more crystals' measurements, r²SCAN's and HSE06's highest frequency was typically 2 or 3% off, more if soft. Our DFT code gives the force constants, or VASP the forces on displaced atoms, from which our own scripts take them. The scripts impose the crystal's symmetry and the acoustic sum rule, and find the modes."}, "notes": ["VASP calculated the vibrations at Γ from displacements in vdW-DF-cx, for the relaxed crystal."], "values": {"lowest_optical_vibration_at_Γ_in_cm⁻¹": 79, "highest_vibration_at_Γ_without_the_longitudinal_shift_in_cm⁻¹": 79}, "structure": {"cell": {"a": 5.916}, "sites": [["Pb", "4a", 0, 0, 0], ["S", "4b", 0.5, 0.5, 0.5]], "relaxed_in": "vdW-DF-cx", "starting_structure": "a measured one from the Crystallography Open Database"}, "notes_on_the_results": {"notes": ["Optical vibrations at Γ in cm⁻¹: 79 (×3). Its kinetic energy is 87% S and 13% Pb. In a polar crystal these are the transverse frequencies.", "Each element's frequency in cm⁻¹, if one of its atoms moved in every primitive cell, all in step, with the other atoms held, as a root mean square over sites and directions: Pb 29 and S 74. The root mean square of all the frequencies at Γ, with the three acoustic ones as zero, is 56 cm⁻¹."]}, "run_times": {"this_calculation": ["VASP, vdW-DF-cx forces in one displaced cell for Γ phonons, 2 runs (2 atoms, 9×9×9 k-mesh): 48 to 51 s each on 16 vCPUs (AMD EPYC)."]}}